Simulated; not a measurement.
{"formula": "Cu2HfTe2Se", "space_group": "C2/m", "property": "self-trapping of a carrier as a small polaron", "of": {"carrier": "electron"}, "method": {"name": "r²SCAN supercell at one k-point, searched from several distortions in PBEsol, with the carrier's self-interaction avoided by taking its energy from an orbital of the distorted, neutral cell and its forces from a run with a twentieth of it", "program": "VASP 6.6.1, with our DFT code for the permittivities", "known_error": "In 34 cases in oxides and halides, of which only three were free holes, it agreed with measurement on whether a carrier traps itself."}, "notes": ["A starting distortion around a single atom was calculated for Hf and Cu, and for no other element.", "Only a few of the crystal's bonds and sites were distorted, so a trap elsewhere isn't ruled out.", "The values leave out spin–orbit coupling.", "The remaining notes are on the crystal's structure and ground state.", "r²SCAN puts Cu's and Ag's filled d levels too high, so such a compound's gap is typically 0.6 to 1.1 eV too narrow, and can close."], "values": {"trapping_energy_eV": 0.0}, "structure": {"cell": {"a": 19.885, "b": 4.021, "c": 7.238, "beta": 98.39}, "sites": [["Cu", "4i", 0.0451, 0, 0.1569], ["Cu", "4i", 0.287, 0, 0.5761], ["Hf", "4i", 0.3579, 0, 0.9488], ["Te", "4i", 0.2498, 0, 0.2166], ["Te", "4i", 0.419, 0, 0.6294], ["Se", "4i", 0.083, 0, 0.854]], "relaxed_in": "r²SCAN", "starting_structure": "a calculated one from the Open Quantum Materials Database"}, "ground_state": {"method": "r²SCAN", "program": "our DFT code", "energy_above_hull_meV_per_atom": 14, "magnetic_order": "none"}, "notes_on_the_results": {"notes": ["The supercell has 48 atoms, and its images lie 10.8 Å apart. In that cell, at one mean-value k-point, away from Γ, VASP relaxed four starting distortions with PBEsol, in which none bound the electron, and then the likeliest of them with r²SCAN. In r²SCAN, at that k-point, the undistorted cell's lowest empty orbital is 59% on Hf, 25% on Cu and 14% on Te, counting only what lies within spheres about the atoms, which would miss much of it if it is s-like.", "No self-trapped electron was found. From the likeliest starting structure it spread too far to count as localised in both functionals, even when the forces that it exerts on the atoms were artificially increased. So the trapping energy is given as 0. A large polaron, wider than the cell, isn't ruled out."]}, "run_times": {"this_property": ["Our DFT code, r²SCAN single point (12 atoms, 36 k-points): 14 s on 4 vCPUs (AMD EPYC).", "Our DFT code, r²SCAN DFPT Γ-point phonons, permittivity and Born charges with their ground state (12 atoms, 135 k-points, 375-point k-mesh for the density and further k-points of its own for the field's response): 5.8 min on 16 vCPUs (AMD EPYC)."]}}